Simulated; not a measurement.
{"formula": "Sr2RhGa", "space_group": "R3m", "property": "orbital make-up of the electronic states", "method": {"name": "r²SCAN+rVV10, with Löwdin's projections of the states", "program": "our DFT code", "known_error": "In our tests on 61 crystals, our DFT code and VASP agreed within 0.05 eV on a centre and 1 point on a share nine times in ten, but another choice of orbitals often changes a share by 10 to 60% of itself, and typically moves a centre by 0.1 eV, or by 0.3 for an early metal's d and 0.7 for a metal's p."}, "notes": ["Our DFT code projects the states on free atoms' orbitals, made orthogonal by Löwdin's method, and our own script averages over energy, so counts and shares are approximate.", "A shell's centre is the mean energy of the middle 80% of its filled states, over all its element's atoms, and its marks are the means around their 10% and 90% points. Its count includes its share of the bonds, so a formally empty shell has one too.", "Energies are from the Fermi level, and states are counted down to −12 eV, or −17 for Ga 4s and Ga 4p. A shell may have gaps between its marks, so its centre is a mean and needn't be a level. Weight in a distant band can pull a mark far out, and the centre too.", "Densities of states are of both spins, and are converged to about 5%, except beside narrow peaks and in dips. Those at the Fermi level are averaged over about 0.1 eV, so beside a steep edge they take in its tail.", "The rest of the states lies in shells that aren't named, such as most elements' outer s, or in no orbital, as between the atoms. Most metals' empty p shells aren't projected on, so their neighbours' counts and shares take in part of that weight.", "The empty d shell of Sr is projected on for the shares, and not for the counts.", "The d shell of Sr is wide enough to take in part of the neighbours' states, so its weight at the Fermi level can be too high."], "structure": {"cell": {"a": 4.282, "c": 24.484}, "sites": [["Sr", "3a", 0, 0, 0], ["Sr", "3a", 0, 0, 0.1721], ["Rh", "3a", 0, 0, 0.4191], ["Ga", "3a", 0, 0, 0.7528]], "relaxed_in": "r²SCAN+rVV10", "starting_structure": "a calculated one from the Alexandria database"}, "values": {"filled_shells": {"Rh 4d": {"electrons_per_atom": 8.7, "centre_eV": -2.31, "lower_mark_eV": -3.3, "upper_mark_eV": -1.4}, "Ga 4s": {"electrons_per_atom": 1.5, "centre_eV": -6.61, "lower_mark_eV": -7.5, "upper_mark_eV": -2.4}, "Ga 4p": {"electrons_per_atom": 2.4, "centre_eV": -2.5, "lower_mark_eV": -3.5, "upper_mark_eV": -0.4}}, "states_at_the_fermi_level_per_eV_per_atom": 0.67, "mean_states_per_eV_per_atom_in_ranges_from_the_fermi_level": {"−1.5 to 0 eV": 0.5, "−0.3 to 0 eV": 0.55, "0 to 0.3 eV": 0.79, "0 to 1.5 eV": 0.85}, "shares_at_the_fermi_level_percent": {"Sr 4d": 41, "Ga 4p": 22, "Rh 4d": 16, "Ga 4s": 3, "the rest": 19}, "states_at_the_fermi_level_per_eV_per_atom_of_its_element": {"Sr 4d": 0.54, "Rh 4d": 0.43, "Ga 4s": 0.067, "Ga 4p": 0.59}}, "ground_state": {"method": "r²SCAN+rVV10", "program": "our DFT code", "energy_above_hull_meV_per_atom": 17, "magnetic_order": "none"}, "notes_on_the_results": {"notes": ["Within 1.5 eV of the Fermi level the density of states, per eV and atom and averaged over about 0.1 eV, is highest (1.12) at the upper end of that range. Within 1.5 eV of the Fermi level it is lowest (0.31) at −0.85 eV."]}, "run_times": {"this_property": ["Our DFT code, r²SCAN+rVV10 single point with density of states, 2 runs (4 atoms, 10×10×10 k-mesh, 18×18×18 k-mesh for the density of states): 26 to 29 s each on 16 vCPUs (AMD EPYC).", "Of these, the runs added for the analysis of the shells (methods run: r²SCAN+rVV10) used 7.7 vCPU-minutes.", "Of these, the runs added for the analysis of the Fermi level (methods run: r²SCAN+rVV10) used 6.9 vCPU-minutes.", "A calculation may also rest on runs that weren't added for it."]}}